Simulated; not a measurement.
{"formula": "Cu2AgZn8", "space_group": "C2/m", "property": "orbital make-up of the electronic states", "method": {"name": "r²SCAN, with Löwdin's projections of the states", "program": "our DFT code", "known_error": "In our tests on 61 crystals, our DFT code and VASP agreed within 0.05 eV on a centre and 1 point on a share nine times in ten, but another choice of orbitals often changes a share by 10 to 60% of itself, and typically moves a centre by 0.1 eV, or by 0.3 for an early metal's d and 0.7 for a metal's p."}, "notes": ["Our DFT code projects the states on free atoms' orbitals, made orthogonal by Löwdin's method, and our own script averages over energy, so counts and shares are approximate.", "A shell's centre is the mean energy of the middle 80% of its filled states, over all its element's atoms, and its marks are the means around their 10% and 90% points. Its count includes its share of the bonds, so a formally empty shell has one too.", "In our tests against measurement (in arXiv:1505.05245 and arXiv:2007.11150), r²SCAN put the d states of Zn and Cd 1.6 to 3.2 eV too high.", "Energies are from the Fermi level, and states are counted down to −12 eV, or −17 for Zn 3d. A shell may have gaps between its marks, so its centre is a mean and needn't be a level. Weight in a distant band can pull a mark far out, and the centre too.", "Densities of states are of both spins, and are converged to about 5%, except beside narrow peaks and in dips. Those at the Fermi level are averaged over about 0.1 eV, so beside a steep edge they take in its tail."], "caution": "Some of these results are doubtful; see the notes after them.", "values": {"filled_shells": {"Cu 3d": {"electrons_per_atom": 9.8, "centre_eV": -3.63, "lower_mark_eV": -4.6, "upper_mark_eV": -2.8}, "Ag 4d": {"electrons_per_atom": 9.8, "centre_eV": -5.9, "lower_mark_eV": -7.6, "upper_mark_eV": -4.8}, "Zn 3d": {"electrons_per_atom": 10.0, "centre_eV": -8.07, "lower_mark_eV": -8.7, "upper_mark_eV": -7.4}}, "states_at_the_fermi_level_per_eV_per_atom": 0.2, "mean_states_per_eV_per_atom_in_ranges_from_the_fermi_level": {"−1.5 to 0 eV": 0.24, "−0.3 to 0 eV": 0.21, "0 to 0.3 eV": 0.21, "0 to 1.5 eV": 0.27}, "shares_at_the_fermi_level_percent": {"Cu 3d": 5, "Zn 3d": 2, "Ag 4d": 1, "the rest": 93}, "states_at_the_fermi_level_per_eV_per_atom_of_its_element": {"Cu 3d": 0.054, "Ag 4d": 0.025, "Zn 3d": 0.004}}, "structure": {"cell": {"a": 13.705, "b": 3.767, "c": 6.069, "beta": 106.49}, "sites": [["Cu", "4i", 0.2716, 0, 0.3589], ["Ag", "2a", 0, 0, 0], ["Zn", "4i", 0.0987, 0, 0.4653], ["Zn", "4i", 0.1851, 0, 0.9121], ["Zn", "4i", 0.3569, 0, 0.8008], ["Zn", "4i", 0.4508, 0, 0.2791]], "relaxed_in": "r²SCAN", "starting_structure": "a calculated one from the Alexandria database"}, "ground_state": {"method": "r²SCAN", "program": "our DFT code", "energy_above_hull_meV_per_atom": 45, "magnetic_order": "none"}, "notes_on_the_results": {"notes": ["Within 1.5 eV of the Fermi level the density of states, per eV and atom and averaged over about 0.1 eV, is highest (0.29) at +1.25 eV. Within 1.5 eV of the Fermi level it is lowest (0.20) at the Fermi level.", "The rest of the states lies in shells that aren't named, such as most elements' outer s, or in no orbital, as between the atoms. At the Fermi level it is so large that the named shells are a poor description. Most metals' empty p shells aren't projected on, so their neighbours' counts and shares take in part of that weight."]}, "run_times": {"this_property": ["Our DFT code, r²SCAN single point with density of states (11 atoms, 600 k-points, 3,564-point k-mesh for the density of states): 70 s on 16 vCPUs (AMD EPYC)."]}}